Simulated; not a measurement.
{"formula": "Sr2ZnMoO6", "space_group": "I4/m", "property": "point defect", "of": {"defect": "Mo on Zn's site"}, "method": {"name": "HSE06 supercell at one k-point, with the atoms held where r²SCAN left them after a search in PBEsol, and corrected for its size", "program": "VASP 6.6.1, with our DFT code for the band gap and the permittivities, and pydefect 0.10.1 for the correction"}, "notes": ["Charges from +4 to −2 were calculated, in a supercell of 60 atoms whose images lie 9.7 Å apart. There, at one mean-value k-point, away from Γ, VASP relaxed 27 defect structures with PBEsol, and then, with r²SCAN, the best at each charge that the defect held. A relaxation stops, often at its first step in the second functional, once it is predicted to gain under 4 meV more in the first or 8 meV in the second, and that gain is counted. One that runs out of steps may have up to 50 meV left. The size correction (after Kumagai and Oba) uses a static permittivity of 30 to 37 by axis.", "Where Mo has a partly filled d or f shell, its levels are less sure, since its structures and spins come from semilocal functionals, and a hybrid too can misplace such a shell.", "Each charge's spin was chosen at a k-point that splits degenerate levels, and in PBEsol unless another came close there, so a higher one may be the true one. Only the nearest neighbours are listed, so longer bonds may be left out.", "In such a compound of Mo, HSE06's gap may be too wide as well as too narrow, and the levels' depths err with it.", "The remaining notes are on the crystal's structure and ground state.", "The gap in r²SCAN is typically 20 to 30% too narrow, by our tests."], "caution": "Some of these results are doubtful; see the notes after them.", "structure": {"cell": {"a": 5.562, "c": 8.019}, "sites": [["Sr", "4d", 0, 0.5, 0.25], ["Zn", "2a", 0, 0, 0], ["Mo", "2b", 0, 0, 0.5], ["O", "4e", 0, 0, 0.2607], ["O", "8h", 0.2189, 0.302, 0]], "relaxed_in": "r²SCAN", "starting_structure": "a measured one from the Crystallography Open Database"}, "values": {"host_band_gap_eV": 3.64, "stable_charges": null, "transition_levels": [{"charges": "+4/+3", "above_valence_band_eV": null, "below_conduction_band_eV": null}, {"charges": "+3/+1", "above_valence_band_eV": null, "below_conduction_band_eV": null}, {"charges": "+1/0", "above_valence_band_eV": null, "below_conduction_band_eV": null}]}, "ground_state": {"method": "r²SCAN", "program": "our DFT code", "energy_above_hull_meV_per_atom": 3, "magnetic_order": "none"}, "notes_on_the_results": {"notes": ["VASP then ran HSE06 on six of the defect's structures and on the perfect cell, with the atoms held. Those are the states that were stable in r²SCAN or might become so, with any other spin that lay lowest in PBEsol but that neither of the two could hold, and the hybrid hasn't tested any other charge. The valence-band top is the perfect cell's highest level, moved by r²SCAN's step from its k-point to the true top, and the gap of 3.6 eV is HSE06's by our DFT code.", "The study in r²SCAN has these doubts. An electron traps itself beside it by 0.50 eV, and in the perfect crystal by 0.37 eV, so the defect hardly binds it, and the energy and levels at a charge of +3 aren't counted. The hybrid ran only on its structures, so a level beside a charge of +3 isn't settled here either.", "As the Fermi level rises through the gap, the defect's charge seems to go from +4 to +3, then +1, then 0. (+4/+3) isn't settled, and came out 3.22 eV above the valence-band top and 0.42 eV below the conduction-band bottom. (+3/+1) isn't settled, and came out 3.32 eV above the valence-band top and 0.32 eV below the conduction-band bottom. It takes more than one electron at once, but there the charge +2 lies 0.02 eV higher, so near that a negative U isn't shown. (+1/0) isn't settled: at a charge of 0, a further electron may well be held like the one before it, but this method can't show by how much. It isn't known whether the defect can turn negative.", "Counting from the valence-band top, the study from r²SCAN's energies, in the same gap, has (+4/+3) at 3.15 eV; (+3/+1) at 3.37 eV; (+1/0) not settled. That study's energy at a charge of +3 isn't plain r²SCAN's, whose self-interaction tends to spread a carrier. The trapped electron's energy is taken from its orbital, as calculated in the same structure without that carrier. Not all of that study's levels are settled.", "At a charge of +4, it has 6 O at 1.92 Å, where Zn had 6 O at 2.08 Å. At a charge of +3, with one unpaired electron and 73% of the atoms' spin on one Mo, it has 6 O at 1.88 to 2.00 Å, where Zn had 6 O at 2.08 Å. At a charge of +1, with three unpaired electrons and 65% of the atoms' spin on one Mo, it has 6 O at 2.01 Å, where Zn had 6 O at 2.08 Å.", "At a charge of +4, HSE06 leaves a force of 1.0 eV/Å, net of any in the perfect cell, on an atom, so that state might gain up to some tenths of an eV by relaxing. With self-interaction taken out, the study in r²SCAN traps an electron 0.50 eV from the conduction-band bottom, at a charge of +3. Methods can differ by half an eV or more on such a carrier, even on one structure.", "These further numbers aren't settled. By HSE06's own states, at +4, +3, +2, +1 and 0, (+1/0) lies 0.35 eV inside the conduction band."], "on_the_method": {"known_error": "This sort of defect wasn't checked systematically, but donors' levels deeper than 0.1 eV were 0.3 eV from measured ones on average, and anion vacancies' 0.5 eV."}}, "run_times": {"this_property": ["Our DFT code, r²SCAN single point (10 atoms, 4×4×4 k-mesh): 12 s on 4 vCPUs (AMD EPYC 7R43).", "Our DFT code, HSE06 single point with band energies (10 atoms, 4×4×4 k-mesh, bands at 4 k-points): 35 s on 16 vCPUs (AMD EPYC).", "Our DFT code, r²SCAN single point with band energies (10 atoms, 6×6×6 k-mesh, bands at 4 k-points): 8 s on 4 vCPUs (AMD EPYC).", "Our DFT code, r²SCAN DFPT Γ-point phonons, permittivity and Born charges with their ground state (10 atoms, 5×5×5 k-mesh, further k-points of its own for the field's response): 21 s on 16 vCPUs (AMD EPYC).", "pydefect, finite-size charge corrections, 42 runs: 2 to 4 s each on 4 vCPUs (AMD EPYC), summing to 97 s.", "Its runs, timed or not, include those on the perfect crystal, and the semilocal search for the defect's structures."]}}